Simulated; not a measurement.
{"formula": "SrAg2SnSe4", "space_group": "I222", "property": "orbital make-up of the electronic states", "method": {"name": "r²SCAN+rVV10, with Löwdin's projections of the states", "program": "our DFT code", "known_error": "In our tests on 61 crystals, our DFT code and VASP agreed within 0.05 eV on a centre and 1 point on a share nine times in ten, but another choice of orbitals often changes a share by 10 to 60% of itself, and typically moves a centre by 0.1 eV, or by 0.3 for an early metal's d and 0.7 for a metal's p."}, "notes": ["Our DFT code projects the states on free atoms' orbitals, made orthogonal by Löwdin's method, and our own script averages over energy, so counts and shares are approximate.", "A shell's centre is the mean energy of the middle 80% of its filled states, over all its element's atoms, and its marks are the means around their 10% and 90% points. Its count includes its share of the bonds, so a formally empty shell has one too.", "Energies are from the valence-band top, and states are counted down to −12 eV, or −17 for Sn 5s, Sn 5p and Se 4p. A shell may have gaps between its marks, so its centre is a mean and needn't be a level. Weight in a distant band can pull a mark far out, and the centre too.", "The shares of the highest filled and the lowest empty state are means over any states that are degenerate with them. Those within 0.3 eV can differ, since a flatter band nearby can outweigh that state.", "The empty d shell of Sr is projected on for the shares, and not for the counts.", "The d shell of Sr is wide enough to take in part of the neighbours' states, so its weight in the filled states can be too high.", "These states are calculated without spin–orbit coupling, which would split Se 4p and Sn 5p.", "The remaining notes are on the crystal's structure and ground state.", "r²SCAN+rVV10 puts Cu's and Ag's filled d levels too high, so such a compound's gap is typically 0.6 to 1.1 eV too narrow, and can close."], "caution": "Some of these results are doubtful; see the notes after them.", "values": {"filled_shells": {"Ag 4d": {"electrons_per_atom": 9.8, "centre_eV": -4.58, "lower_mark_eV": -5.6, "upper_mark_eV": -3.0}, "Sn 5s": {"electrons_per_atom": 1.3, "centre_eV": -9.5, "lower_mark_eV": -14.7, "upper_mark_eV": -6.8}, "Sn 5p": {"electrons_per_atom": 2.1, "centre_eV": null, "lower_mark_eV": null, "upper_mark_eV": -3.2}, "Se 4p": {"electrons_per_atom": 4.8, "centre_eV": -3.72, "lower_mark_eV": -6.2, "upper_mark_eV": -1.9}}, "shares_within_0.3_eV_of_the_valence_band_top_percent": {"Se 4p": 68, "Ag 4d": 25, "Sn 5p": 1, "the rest": 5}, "shares_within_0.3_eV_of_the_conduction_band_bottom_percent": {"Se 4p": 35, "Sn 5s": 14, "Ag 4d": 5, "Sr 4d": 2, "the rest": 44}, "shares_of_the_highest_filled_state_percent": {"Se 4p": 72, "Ag 4d": 25, "the rest": 3}, "shares_of_the_lowest_empty_state_percent": {"Se 4p": 29, "Sn 5s": 12, "Ag 4d": 6, "Sr 4d": 3, "the rest": 51}}, "structure": {"cell": {"a": 7.175, "b": 7.374, "c": 8.004}, "sites": [["Ag", "4i", 0, 0, 0.316], ["Sr", "2b", 0.5, 0, 0], ["Sn", "2d", 0, 0.5, 0], ["Se", "8k", 0.2046, 0.2999, 0.1806]], "relaxed_in": "r²SCAN+rVV10", "starting_structure": "a calculated one, made by putting other elements into a structure from the Materials Project or the Crystallography Open Database and relaxing it with the learned potential PET-OMat"}, "ground_state": {"method": "r²SCAN+rVV10", "program": "our DFT code", "energy_above_hull_meV_per_atom": 10, "magnetic_order": "none"}, "notes_on_the_results": {"notes": ["Part of Sn 5p lies far down, among the s bands, which pull its lower mark down to −14.0 eV, and can pull its centre too, which comes out at −6.68 eV, so neither is given as a value.", "The rest of the states lies in shells that aren't named, such as most elements' outer s, or in no orbital, as between the atoms. At the conduction-band bottom it is so large that the named shells are a poor description. Most metals' empty p shells aren't projected on, so their neighbours' counts and shares take in part of that weight."]}, "run_times": {"this_property": ["Our DFT code, r²SCAN+rVV10 single point with density of states, 2 runs (8 atoms, 6×6×6 k-mesh, 11×11×11 k-mesh for the density of states): 35 to 36 s each on 16 vCPUs (AMD EPYC).", "Of these, the runs added for the analysis of the shells (methods run: r²SCAN+rVV10) used 9.6 vCPU-minutes.", "Of these, the runs added for the analysis of the band edges (methods run: r²SCAN+rVV10) used 9.3 vCPU-minutes.", "A calculation may also rest on runs that weren't added for it."]}}